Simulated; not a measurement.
{"subject": "A step of wet etching: the Si–O bond of SiF₃–OSi(OH)₃, attacked in water by water, helped by NH₄⁺, with 3 further water molecules", "context": "The cluster is a free molecule that stands for one site of SiO₂, with no lattice to hold it. The etchant is met in ammonium salts. Clusters and etchants are crossed systematically, so this needn't be a workable etch, and one step's rate isn't a film's etch rate.", "cluster_smiles": "O[Si](O)(O)[O:2][Si:1](F)(F)F", "etchant_smiles": "[OH2:3].[NH4+]", "numbered_atoms": "1 is the centre, 2 leaves it, and 3 or an atom like it attacks. Protons on N, O, S and halogens are free to move, so the names are of the starting forms.", "total_charge": 1, "method": {"search": "A learned potential (OrbMol-v2), with a correction for the solvent that we fitted to DFT, searched at random for the complexes, intermediates and saddles, with protons passing directly or by way of the other molecules. It kept only paths on which the named etchant breaks the named bond, though a water may bind the centre too, and which leave the cluster's other bonds whole. So an attack by another of the molecules, on another bond or on a capping group may be faster. Most of that search ran on a quicker network that we taught to copy the potential, which then refined the lowest. All structures are closed shells, so no path by way of radicals, or of the solid's own electrons and holes, was searched.", "structures_and_vibrations": "B3LYP-D4 in PySCF, in a C-PCM continuum of water with SMD's radii (but at least 2 Å for metals), then converged the lowest candidates, followed each saddle downhill to both its ends by relaxations in short steps, and gave the vibrations, by differences of its forces. Its basis is def2-SVP on H to F, and def2-TZVP on heavier atoms without the main groups' f functions, with diffuse functions on N, chalcogens and halogens. Every structure, vibration and energy here is from DFT or beyond. ", "energies": "Final energies are single points by PySCF, in the def2-TZVPD basis with density fitting, in SMD's continuum of water at 25 °C, with SMD18's radii for Br and I and at least 2 Å for each metal. Elements past Kr have def2's scalar-relativistic core potentials, and there is no other relativity, no spin–orbit coupling and no counterpoise correction. The second continuum is C-PCM, with 1.2 times the van der Waals radii (1.32 Å for H, and at least 2.4 Å for metals) and no surface tensions. The values in a vacuum are on the same structures. There most ions with two or more negative charges don't bind their last electrons, which only the basis holds in. CCSD(T) is a composite estimate of its basis limit in a vacuum, with ωB97M-V's solvation energy added: Hartree–Fock in quadruple zeta, MP2's correlation extrapolated from triple and quadruple zeta (both by PySCF), and Psi4's DLPNO-CCSD(T) less its local MP2 in triple zeta, with its normal cut-offs, but for a tight one on pairs and looser ones on triples. The bases are jun-cc-pV(n+d)Z for H, B to F and Al to Cl, cc-pwCVnZ for the d block, and aug-cc-pwCVnZ less its highest diffuse shell for the heavier p block, with core potentials from Cu on. The d block's outer cores and the heavier p block's d shells are correlated, and other cores are frozen. On 14 small reactions of ours, the local approximation was 0.014 eV (0.6% of their mean size) from canonical CCSD(T) on average, and at most 0.04 eV (3%), and bound every complex a little too weakly.", "charges_and_bond_orders": "Charges, Wiberg's bond orders (both in intrinsic atomic orbitals) and frontier levels are ωB97M-V's in SMD. Atoms are numbered by their lines in that point's own structure, and angles are in degrees.", "free_energies": "A free energy adds to each method's energy the zero-point and thermal terms of a rigid rotor and harmonic oscillator, with Grimme's free-rotor entropy for soft modes, at 1 mol/L. Each state is the lowest arrangement that was found for it, with no symmetry number or entropy of conformers, so values are for one bond. Changes of conformer and of hydrogen bonds, the moves of protons away from an intermediate's centre or within the reactants' and products' complexes, and a metal's uptake of water are all taken to be fast.", "barriers_and_rates": "The barrier is the largest rise in free energy along the path, from the separate reactants, their complex, or any intermediate that is reached before that rise's top. B3LYP-D4, with estimated thermal terms, judges which minima off the path are so reached. But where such a minimum seemed deep enough to raise the barrier, and its way in lay within about 30 kJ/mol of that top, ωB97M-V at 25 °C settles it for all methods. Every method's barrier is along the path that is lowest by ωB97M-V, which needn't be its own lowest. Rates are Eyring's, with no tunnelling or recrossing. The continuum is that of pure water at 25 °C at every temperature, which is a rough stand-in for a hot or concentrated bath, and its own entropy is counted in the energy. Bringing molecules together costs a gas's entropy here, so a barrier from the separate reactants probably grows too fast with temperature, by roughly 15 kJ/mol in 100 K, and these rates give no reliable activation energy."}, "known_errors": "These calculations missed their check against measurements, in every method. On 31 measured rates of molecules in water, ωB97M-V's barriers are 13 kJ/mol (17%) off on average, which is over a hundredfold in rate. It orders 49 of 53 clearly different pairs of molecules' rates rightly, but its differences are about as far off as the measured ones are large. Against 19 etch rates of Si, Ge and their compounds, each taken as one site's barrier, it's 27 kJ/mol (30%) off, and orders only 16 of 21 clear pairs rightly, so it doesn't predict selectivities. Its 22 activation energies are 30 kJ/mol (51%) too low on average. No molecule tested an oxidation, fluoride's attack on Si, or any bond of Si or Ge but Si–O, and nothing tested HfO₂, ZrO₂, a low-k film or any III–V compound but AlN. For Si–O bonds, ωB97M-V's barriers are 13 kJ/mol (19%) too high on average for four methylsiloxanes with H₃O⁺ and OH⁻, but 30 (30%) too low against six etch rates of silica. Water's own path also runs in such a bath, so a barrier above water's doesn't mean that this etchant slows the step. In our own tests, three new searches in place of the one, with an earlier and less thorough way of following them up, moved 102 barriers by 4 kJ/mol (6%) on average, 13 of them by over 10, and by at most 26. Converging and vibrating the structures again in a triple-zeta basis on every atom moved 21 smaller cases' barriers by 1.2 kJ/mol (1.4%) on average, and by at most 4. The forces leave out the grid's response. Adding it, on a finer grid, moved 34 structures' free energies by 0.3 kJ/mol on average (0.4% of a typical barrier), and by at most 3.", "separate_reactants": {"about": "The zero of every level is the cluster alone at 1 mol/L, and the etchant together with its waters at 1 mol/L, each in the continuum. The etchant's waters are arranged as in a further search, for forms with fewer hydrogen bonds, whose softer vibrations lower the free energy. ", "cluster": {"centre": "Si6", "centre's_charge": 2.16, "centre's_neighbours": [{"atoms": "Si6–O5", "group": "O(Si), which leaves", "length_ang": 1.58, "bond_order": 0.79, "charge": -1.03, "hydrogen_bonds_accepted": 0}, {"atoms": "Si6–F7", "group": "F", "length_ang": 1.584, "bond_order": 0.66, "charge": -0.57, "hydrogen_bonds_accepted": 0, "angle_from_the_leaving_atom": 112}, {"atoms": "Si6–F8", "group": "F", "length_ang": 1.582, "bond_order": 0.67, "charge": -0.57, "hydrogen_bonds_accepted": 0, "angle_from_the_leaving_atom": 111}, {"atoms": "Si6–F9", "group": "F", "length_ang": 1.584, "bond_order": 0.66, "charge": -0.57, "hydrogen_bonds_accepted": 0, "angle_from_the_leaving_atom": 112}], "highest_filled_eV": -11.769, "lowest_empty_eV": 0.443, "imaginary_modes_counted_as_real_per_cm": ["36i"]}, "etchant_with_its_waters": {"molecules": "NH₄⁺ + 4 H₂O", "highest_filled_eV": -11.827, "imaginary_modes_counted_as_real_per_cm": ["42i", "26i", "24i"]}}, "mechanism": "associative: the centre takes a new group, and the bond breaks afterwards", "lowest_path_found": [{"point": "the reactants' complex", "molecules": "Si₂H₃O₄F₃ + NH₄⁺ + 4 H₂O", "free_energy_at_25_C_kJ_per_mol": {"ωB97M-V": 28.2, "PBE0-D3(BJ)": 22.3, "r²SCAN-D4": 14.2, "LC-ωPBE-D3(BJ)": 33.4, "ωB97M-V in C-PCM": 28.4}, "energy_without_thermal_terms_by_ωB97M-V_kJ_per_mol": -69.2, "centre": "Si6", "centre's_charge": 2.13, "centre's_neighbours": [{"atoms": "Si6–O5", "group": "O(Si), which leaves", "length_ang": 1.572, "bond_order": 0.8, "charge": -1.02, "hydrogen_bonds_accepted": 0}, {"atoms": "Si6–F7", "group": "F", "length_ang": 1.584, "bond_order": 0.66, "charge": -0.56, "hydrogen_bonds_accepted": 0, "angle_from_the_leaving_atom": 114}, {"atoms": "Si6–F8", "group": "F", "length_ang": 1.593, "bond_order": 0.65, "charge": -0.57, "hydrogen_bonds_accepted": 0, "angle_from_the_leaving_atom": 109}, {"atoms": "Si6–F9", "group": "F", "length_ang": 1.585, "bond_order": 0.66, "charge": -0.57, "hydrogen_bonds_accepted": 0, "angle_from_the_leaving_atom": 114}]}, {"point": "saddle 1", "what": "Between the two ends of its descents, Si6–O14 forms.", "unstable_mode_per_cm": "143i", "that_mode_mostly_changes": ["Si6–O14"], "free_energy_at_25_C_kJ_per_mol": {"ωB97M-V": 35.5, "PBE0-D3(BJ)": 31.7, "r²SCAN-D4": 25.6, "LC-ωPBE-D3(BJ)": 37.6, "ωB97M-V in C-PCM": 40.7}, "energy_without_thermal_terms_by_ωB97M-V_kJ_per_mol": -62.0, "centre": "Si6", "centre's_charge": 2.08, "centre's_neighbours": [{"atoms": "Si6–O5", "group": "O(Si), which leaves", "length_ang": 1.591, "bond_order": 0.75, "charge": -1.02, "hydrogen_bonds_accepted": 0}, {"atoms": "Si6–F7", "group": "F", "length_ang": 1.626, "bond_order": 0.6, "charge": -0.6, "hydrogen_bonds_accepted": 0, "angle_from_the_leaving_atom": 102}, {"atoms": "Si6–F8", "group": "F", "length_ang": 1.599, "bond_order": 0.64, "charge": -0.57, "hydrogen_bonds_accepted": 0, "angle_from_the_leaving_atom": 119}, {"atoms": "Si6–F9", "group": "F", "length_ang": 1.599, "bond_order": 0.64, "charge": -0.57, "hydrogen_bonds_accepted": 0, "angle_from_the_leaving_atom": 119}, {"atoms": "Si6–O14", "group": "OH₂", "length_ang": 2.253, "bond_order": 0.23, "charge": -0.71, "hydrogen_bonds_accepted": 1, "angle_from_the_leaving_atom": 82}]}, {"point": "intermediate 1", "what": "an adduct", "molecules": "Si₂H₅O₅F₃ + NH₄⁺ + 3 H₂O", "free_energy_at_25_C_kJ_per_mol": {"ωB97M-V": 26.1, "PBE0-D3(BJ)": 19.7, "r²SCAN-D4": 12.7, "LC-ωPBE-D3(BJ)": 24.1, "ωB97M-V in C-PCM": 32.1}, "energy_without_thermal_terms_by_ωB97M-V_kJ_per_mol": -77.7, "centre": "Si6", "centre's_charge": 2.05, "centre's_neighbours": [{"atoms": "Si6–O5", "group": "O(Si), which leaves", "length_ang": 1.628, "bond_order": 0.69, "charge": -1.02, "hydrogen_bonds_accepted": 0}, {"atoms": "Si6–F7", "group": "F", "length_ang": 1.665, "bond_order": 0.56, "charge": -0.63, "hydrogen_bonds_accepted": 0, "angle_from_the_leaving_atom": 95}, {"atoms": "Si6–F8", "group": "F", "length_ang": 1.626, "bond_order": 0.61, "charge": -0.59, "hydrogen_bonds_accepted": 0, "angle_from_the_leaving_atom": 119}, {"atoms": "Si6–F9", "group": "F", "length_ang": 1.627, "bond_order": 0.6, "charge": -0.6, "hydrogen_bonds_accepted": 0, "angle_from_the_leaving_atom": 117}, {"atoms": "Si6–O13", "group": "OH₂", "length_ang": 1.859, "bond_order": 0.43, "charge": -0.72, "hydrogen_bonds_accepted": 0, "angle_from_the_leaving_atom": 93}]}, {"point": "saddle 2", "what": "Between the two ends of its descents, H25 moves from O12 to O14.", "unstable_mode_per_cm": "392i", "that_mode_mostly_changes": ["O12–H25", "O14–H25"], "free_energy_at_25_C_kJ_per_mol": {"ωB97M-V": 29.5, "PBE0-D3(BJ)": 23.0, "r²SCAN-D4": 11.2, "LC-ωPBE-D3(BJ)": 27.4, "ωB97M-V in C-PCM": 40.3}, "energy_without_thermal_terms_by_ωB97M-V_kJ_per_mol": -68.1, "centre": "Si6", "centre's_charge": 2.02, "centre's_neighbours": [{"atoms": "Si6–O5", "group": "O(Si), which leaves", "length_ang": 1.655, "bond_order": 0.67, "charge": -1.03, "hydrogen_bonds_accepted": 0}, {"atoms": "Si6–F7", "group": "F", "length_ang": 1.632, "bond_order": 0.62, "charge": -0.59, "hydrogen_bonds_accepted": 0, "angle_from_the_leaving_atom": 119}, {"atoms": "Si6–F8", "group": "F", "length_ang": 1.686, "bond_order": 0.52, "charge": -0.64, "hydrogen_bonds_accepted": 0, "angle_from_the_leaving_atom": 94}, {"atoms": "Si6–F9", "group": "F", "length_ang": 1.709, "bond_order": 0.49, "charge": -0.63, "hydrogen_bonds_accepted": 1, "angle_from_the_leaving_atom": 92}, {"atoms": "Si6–O12", "group": "OH", "length_ang": 1.704, "bond_order": 0.61, "charge": -0.8, "hydrogen_bonds_accepted": 1, "angle_from_the_leaving_atom": 117}], "other_changing_bonds": [{"atoms": "O12–H25", "length_ang": 1.252, "bond_order": 0.37}, {"atoms": "O14–H25", "length_ang": 1.17, "bond_order": 0.45}]}, {"point": "intermediate 2", "what": "an adduct", "molecules": "Si₂H₄O₅F₃⁻ + NH₄⁺ + H₃O⁺ + 2 H₂O", "free_energy_at_25_C_kJ_per_mol": {"ωB97M-V": 20.2, "PBE0-D3(BJ)": 13.6, "r²SCAN-D4": 4.3, "LC-ωPBE-D3(BJ)": 18.9, "ωB97M-V in C-PCM": 31.4}, "energy_without_thermal_terms_by_ωB97M-V_kJ_per_mol": -85.5, "centre": "Si6", "centre's_charge": 2.01, "centre's_neighbours": [{"atoms": "Si6–O5", "group": "O(Si), which leaves", "length_ang": 1.653, "bond_order": 0.66, "charge": -1.02, "hydrogen_bonds_accepted": 0}, {"atoms": "Si6–F7", "group": "F", "length_ang": 1.631, "bond_order": 0.61, "charge": -0.6, "hydrogen_bonds_accepted": 0, "angle_from_the_leaving_atom": 118}, {"atoms": "Si6–F8", "group": "F", "length_ang": 1.731, "bond_order": 0.46, "charge": -0.61, "hydrogen_bonds_accepted": 1, "angle_from_the_leaving_atom": 89}, {"atoms": "Si6–F9", "group": "F", "length_ang": 1.712, "bond_order": 0.5, "charge": -0.64, "hydrogen_bonds_accepted": 1, "angle_from_the_leaving_atom": 93}, {"atoms": "Si6–O14", "group": "OH", "length_ang": 1.667, "bond_order": 0.7, "charge": -0.88, "hydrogen_bonds_accepted": 1, "angle_from_the_leaving_atom": 122}]}, {"point": "saddle 3", "what": "Between the two ends of its descents, H28 moves from O10 to O5.", "unstable_mode_per_cm": "331i", "that_mode_mostly_changes": ["O10–H28", "O5–H28"], "free_energy_at_25_C_kJ_per_mol": {"ωB97M-V": 41.9, "PBE0-D3(BJ)": 35.4, "r²SCAN-D4": 24.7, "LC-ωPBE-D3(BJ)": 39.2, "ωB97M-V in C-PCM": 51.0}, "energy_without_thermal_terms_by_ωB97M-V_kJ_per_mol": -50.6, "centre": "Si6", "centre's_charge": 2.03, "centre's_neighbours": [{"atoms": "Si6–O5", "group": "OH(Si), which leaves", "length_ang": 1.833, "bond_order": 0.44, "charge": -0.9, "hydrogen_bonds_accepted": 0}, {"atoms": "Si6–F7", "group": "F", "length_ang": 1.632, "bond_order": 0.59, "charge": -0.58, "hydrogen_bonds_accepted": 0, "angle_from_the_leaving_atom": 87}, {"atoms": "Si6–F8", "group": "F", "length_ang": 1.625, "bond_order": 0.61, "charge": -0.59, "hydrogen_bonds_accepted": 0, "angle_from_the_leaving_atom": 89}, {"atoms": "Si6–F9", "group": "F", "length_ang": 1.673, "bond_order": 0.55, "charge": -0.63, "hydrogen_bonds_accepted": 0, "angle_from_the_leaving_atom": 179}, {"atoms": "Si6–O12", "group": "OH", "length_ang": 1.656, "bond_order": 0.71, "charge": -0.89, "hydrogen_bonds_accepted": 1, "angle_from_the_leaving_atom": 87}], "other_changing_bonds": [{"atoms": "O5–H28", "length_ang": 1.152, "bond_order": 0.47}, {"atoms": "O10–H28", "length_ang": 1.276, "bond_order": 0.36}], "other_imaginary_modes_counted_as_real_per_cm": ["15i"]}, {"point": "intermediate 3", "what": "an adduct", "molecules": "Si₂H₅O₅F₃ + NH₄⁺ + 3 H₂O", "free_energy_at_25_C_kJ_per_mol": {"ωB97M-V": 39.1, "PBE0-D3(BJ)": 34.6, "r²SCAN-D4": 24.3, "LC-ωPBE-D3(BJ)": 38.3, "ωB97M-V in C-PCM": 44.9}, "energy_without_thermal_terms_by_ωB97M-V_kJ_per_mol": -55.1, "centre": "Si6", "centre's_charge": 2.04, "centre's_neighbours": [{"atoms": "Si6–O5", "group": "OH(Si), which leaves", "length_ang": 1.857, "bond_order": 0.42, "charge": -0.88, "hydrogen_bonds_accepted": 0}, {"atoms": "Si6–F7", "group": "F", "length_ang": 1.627, "bond_order": 0.6, "charge": -0.58, "hydrogen_bonds_accepted": 0, "angle_from_the_leaving_atom": 87}, {"atoms": "Si6–F8", "group": "F", "length_ang": 1.668, "bond_order": 0.56, "charge": -0.63, "hydrogen_bonds_accepted": 0, "angle_from_the_leaving_atom": 177}, {"atoms": "Si6–F9", "group": "F", "length_ang": 1.622, "bond_order": 0.61, "charge": -0.59, "hydrogen_bonds_accepted": 0, "angle_from_the_leaving_atom": 87}, {"atoms": "Si6–O12", "group": "OH", "length_ang": 1.652, "bond_order": 0.72, "charge": -0.88, "hydrogen_bonds_accepted": 1, "angle_from_the_leaving_atom": 88}]}, {"point": "saddle 4", "what": "Between the two ends of its descents, Si6–O5 breaks.", "unstable_mode_per_cm": "116i", "that_mode_mostly_changes": ["O5–Si6"], "free_energy_at_25_C_kJ_per_mol": {"ωB97M-V": 48.0, "PBE0-D3(BJ)": 46.9, "r²SCAN-D4": 36.5, "LC-ωPBE-D3(BJ)": 52.7, "ωB97M-V in C-PCM": 55.9}, "energy_without_thermal_terms_by_ωB97M-V_kJ_per_mol": -52.3, "centre": "Si6", "centre's_charge": 2.06, "centre's_neighbours": [{"atoms": "Si6–O5", "group": "OH(Si), which leaves", "length_ang": 2.19, "bond_order": 0.24, "charge": -0.87, "hydrogen_bonds_accepted": 0}, {"atoms": "Si6–F7", "group": "F", "length_ang": 1.61, "bond_order": 0.61, "charge": -0.57, "hydrogen_bonds_accepted": 0, "angle_from_the_leaving_atom": 80}, {"atoms": "Si6–F8", "group": "F", "length_ang": 1.631, "bond_order": 0.59, "charge": -0.61, "hydrogen_bonds_accepted": 0, "angle_from_the_leaving_atom": 174}, {"atoms": "Si6–F9", "group": "F", "length_ang": 1.605, "bond_order": 0.63, "charge": -0.58, "hydrogen_bonds_accepted": 0, "angle_from_the_leaving_atom": 81}, {"atoms": "Si6–O12", "group": "OH", "length_ang": 1.606, "bond_order": 0.82, "charge": -0.92, "hydrogen_bonds_accepted": 0, "angle_from_the_leaving_atom": 87}]}, {"point": "the products' complex", "molecules": "SiH₄O₄ + SiHOF₃ + NH₄⁺ + 3 H₂O", "free_energy_at_25_C_kJ_per_mol": {"ωB97M-V": 39.9, "PBE0-D3(BJ)": 31.3, "r²SCAN-D4": 24.5, "LC-ωPBE-D3(BJ)": 41.9, "ωB97M-V in C-PCM": 45.2}, "energy_without_thermal_terms_by_ωB97M-V_kJ_per_mol": -56.1, "centre": "Si6", "centre's_charge": 2.13, "centre's_neighbours": [{"atoms": "Si6–O5", "group": "OH(Si), which leaves", "length_ang": 3.443, "bond_order": 0, "charge": -0.93, "hydrogen_bonds_accepted": 0}, {"atoms": "Si6–F7", "group": "F", "length_ang": 1.586, "bond_order": 0.66, "charge": -0.57, "hydrogen_bonds_accepted": 0}, {"atoms": "Si6–F8", "group": "F", "length_ang": 1.59, "bond_order": 0.66, "charge": -0.57, "hydrogen_bonds_accepted": 0}, {"atoms": "Si6–F9", "group": "F", "length_ang": 1.587, "bond_order": 0.66, "charge": -0.57, "hydrogen_bonds_accepted": 0}, {"atoms": "Si6–O12", "group": "OH", "length_ang": 1.587, "bond_order": 0.84, "charge": -0.92, "hydrogen_bonds_accepted": 1}]}], "barrier": {"at_25_C_kJ_per_mol": {"ωB97M-V": 48.0, "PBE0-D3(BJ)": 46.9, "r²SCAN-D4": 36.5, "LC-ωPBE-D3(BJ)": 52.7, "ωB97M-V in C-PCM": 55.9}, "range_over_the_methods_kJ_per_mol": 19.4, "that_range_as_percent_of_ωB97M-V's_barrier": 40, "by_ωB97M-V_it_runs": "from the separate reactants to saddle 4", "its_parts_by_ωB97M-V_kJ_per_mol": {"energy_in_a_vacuum": 33.7, "the_continuum": -85.9, "zero_point_energy": 24.7, "thermal_enthalpy": -14.9, "minus_T_times_entropy": 90.4}, "the_same_rise_by_the_structures'_B3LYP-D4_kJ_per_mol": 39.7}, "rates": [{"celsius": 25, "barrier_by_ωB97M-V_kJ_per_mol": 48.0, "log10_of_the_rate_per_second_with_1_mol_per_L_of_etchant": {"ωB97M-V": 4.4, "PBE0-D3(BJ)": 4.6, "r²SCAN-D4": 6.4, "LC-ωPBE-D3(BJ)": 3.6, "ωB97M-V in C-PCM": 3.0}, "log10_of_the_dilute_rate_constant_from_the_separate_reactants_by_ωB97M-V_L_per_mol_s": 4.4}, {"celsius": 80, "barrier_by_ωB97M-V_kJ_per_mol": 63.4, "log10_of_the_rate_per_second_with_1_mol_per_L_of_etchant": {"ωB97M-V": 3.5, "PBE0-D3(BJ)": 3.6, "r²SCAN-D4": 5.2, "LC-ωPBE-D3(BJ)": 2.8, "ωB97M-V in C-PCM": 2.3}}], "another_path": {"mechanism": "associative: the centre takes a new group, and the bond breaks afterwards", "points": ["the reactants' complex", "saddle 1", "intermediate 1", "saddle 2", "intermediate 2", {"point": "saddle 5", "what": "Between the two ends of its descents, Si6–O5 breaks and H28 moves from O14 to O5.", "unstable_mode_per_cm": "34i", "that_mode_mostly_changes": ["O5–Si6"], "free_energy_at_25_C_kJ_per_mol": {"ωB97M-V": 49.3, "PBE0-D3(BJ)": 47.6, "r²SCAN-D4": 38.6, "LC-ωPBE-D3(BJ)": 53.8, "ωB97M-V in C-PCM": 54.8}, "energy_without_thermal_terms_by_ωB97M-V_kJ_per_mol": -45.5, "centre": "Si6", "centre's_charge": 2.09, "centre's_neighbours": [{"atoms": "Si6–O5", "group": "OH(Si), which leaves", "length_ang": 2.433, "bond_order": 0.15, "charge": -0.91, "hydrogen_bonds_accepted": 0}, {"atoms": "Si6–F7", "group": "F", "length_ang": 1.595, "bond_order": 0.64, "charge": -0.57, "hydrogen_bonds_accepted": 0, "angle_from_the_leaving_atom": 79}, {"atoms": "Si6–F8", "group": "F", "length_ang": 1.606, "bond_order": 0.62, "charge": -0.59, "hydrogen_bonds_accepted": 0, "angle_from_the_leaving_atom": 179}, {"atoms": "Si6–F9", "group": "F", "length_ang": 1.593, "bond_order": 0.64, "charge": -0.57, "hydrogen_bonds_accepted": 0, "angle_from_the_leaving_atom": 78}, {"atoms": "Si6–O12", "group": "OH", "length_ang": 1.608, "bond_order": 0.81, "charge": -0.9, "hydrogen_bonds_accepted": 0, "angle_from_the_leaving_atom": 79}], "other_changing_bonds": [{"atoms": "O14–H28", "length_ang": 1.564, "bond_order": 0.17}]}, "the products' complex"], "barrier_at_25_C_kJ_per_mol": {"ωB97M-V": 49.3, "PBE0-D3(BJ)": 47.6, "r²SCAN-D4": 38.6, "LC-ωPBE-D3(BJ)": 53.8, "ωB97M-V in C-PCM": 54.8}}, "net_reaction": {"about": "That bond's reaction with the neutral reagent, between separate molecules in the continuum with no explicit water, each at 1 mol/L but for water, which is pure. Against eight measured equilibria, ωB97M-V's net reactions are 28 kJ/mol (109%) too favourable for the four in which HF replaces a borate's OH, and 6 (47%) off on average for the rest.", "smiles": "O + O[Si](O)(O)O[Si](F)(F)F >> O[Si](F)(F)F + O[Si](O)(O)O", "free_energy_at_25_C_kJ_per_mol": {"ωB97M-V": -0.7, "PBE0-D3(BJ)": -0.2, "r²SCAN-D4": -0.9, "LC-ωPBE-D3(BJ)": 1.0, "CCSD(T)": 1.4, "ωB97M-V in C-PCM": 0.6}, "energy_without_thermal_terms_by_ωB97M-V_kJ_per_mol": 16.5}, "other_saddles_or_held_points": {"about": "These are the structures' own B3LYP-D4 energies, with no thermal terms, above the reactants' complex. None is on the paths above.", "list": [{"between": ["intermediate 2", "an adduct"], "is_a_saddle": true, "energy_kJ_per_mol": 30.1, "changing_bonds_ang": ["Si–O 2.67"]}, {"between": ["an adduct", "an adduct"], "is_a_saddle": true, "energy_kJ_per_mol": 39.3, "changing_bonds_ang": ["O–H 1.21", "O–H 1.21"]}, {"between": ["the products' complex", "an adduct"], "is_a_saddle": true, "energy_kJ_per_mol": 43.1, "changing_bonds_ang": ["O–Si 2.94", "O–H 1.07", "O–H 1.41"]}]}, "starts_in_the_search": 10521, "series": ["Si–OSi(OH)₃, with OH or F on the centre, in which what changes is the number of F groups on the centre", "SiF–OSi(OH)₃, with F or OSi(OH)₃ on the centre, in which what changes is the number of OSi(OH)₃ groups on the centre", "SiF₃ bound to another Si through O, in which what changes is the group that leaves", "SiF₃ bound to a glass's dopant through O, in which what changes is the group that leaves", "MF₃–OM(OH)₃, in which what changes is the element M", "MF₃–OSi(OH)₃, in which what changes is the element M", "SiF₃–OSi(OH)₃ with each etchant"], "structures_ang": {"the separate cluster": ["O -0.281 1.280 1.276", "Si -0.908 -0.029 0.536", "O -2.305 0.234 -0.246", "O -1.263 -1.268 1.523", "O 0.275 -0.456 -0.522", "Si 1.671 -0.263 -1.237", "F 1.926 1.240 -1.670", "F 1.758 -1.148 -2.545", "F 2.882 -0.685 -0.307", "H -0.795 1.749 1.951", "H -2.367 0.950 -0.896", "H -0.592 -1.604 2.136"], "the reactants' complex": ["O -1.425 -3.429 0.148", "Si -1.221 -1.825 -0.041", "O -2.592 -1.135 -0.558", "O 0.049 -1.522 -1.016", "O -0.861 -1.306 1.473", "Si -0.235 -0.666 2.765", "F -1.205 0.326 3.529", "F 0.072 -1.814 3.826", "F 1.165 0.038 2.533", "O 1.687 1.817 -0.319", "N 2.666 -0.790 -0.081", "O 0.190 0.789 -2.345", "O -2.187 1.437 -1.187", "O -0.619 1.758 1.076", "H -1.621 -3.974 -0.628", "H -2.566 -0.175 -0.814", "H 0.063 -0.702 -1.585", "H 2.149 2.668 -0.285", "H 0.890 1.901 0.270", "H 2.466 0.237 -0.092", "H 2.947 -1.089 0.859", "H 1.792 -1.276 -0.365", "H 3.416 -1.011 -0.743", "H 0.529 0.837 -3.252", "H 0.840 1.263 -1.769", "H -2.823 2.033 -1.611", "H -1.418 1.351 -1.800", "H -1.291 1.763 0.358", "H -0.855 2.496 1.657"], "saddle 1": ["O -0.443 -2.164 -0.124", "Si -0.557 -1.361 1.291", "O -1.985 -0.610 1.469", "O -0.328 -2.514 2.419", "O 0.622 -0.236 1.367", "Si 1.799 0.791 1.673", "F 1.685 0.959 3.287", "F 1.607 2.332 1.292", "F 3.311 0.274 1.624", "O 2.124 -1.878 -1.209", "N -0.567 1.458 -1.508", "O -1.748 -1.083 -2.214", "O -1.922 2.049 0.966", "O 2.044 0.694 -0.565", "H -0.958 -1.816 -0.900", "H -2.020 0.370 1.322", "H -0.287 -2.257 3.353", "H 2.123 -2.081 -2.157", "H 1.226 -2.122 -0.889", "H -0.602 2.185 -2.228", "H -1.067 1.782 -0.655", "H 0.422 1.247 -1.264", "H -1.023 0.592 -1.859", "H -1.515 -1.462 -3.076", "H -2.717 -1.130 -2.168", "H -1.396 2.546 1.614", "H -2.779 2.505 0.931", "H 2.147 -0.254 -0.876", "H 2.805 1.183 -0.916"], "intermediate 1": ["O 0.870 -1.746 -0.653", "Si 0.339 -1.610 0.884", "O 1.432 -0.804 1.812", "O -0.015 -3.106 1.430", "O -1.001 -0.734 1.038", "Si -2.420 -0.009 0.704", "F -3.133 -0.377 2.164", "F -3.559 -0.851 -0.095", "F -2.518 1.583 1.025", "O 0.273 2.035 -0.859", "N 0.850 1.995 1.916", "O 2.236 0.329 -1.696", "O -1.858 0.527 -0.985", "O -1.141 -1.416 -2.570", "H 1.414 -1.008 -1.037", "H 2.357 -1.092 1.838", "H 0.607 -3.831 1.267", "H 0.252 2.869 -1.354", "H 1.021 1.507 -1.234", "H 1.603 2.627 2.209", "H 0.019 2.175 2.490", "H 1.151 1.007 2.036", "H 0.626 2.148 0.907", "H 2.385 0.260 -2.653", "H 3.113 0.492 -1.311", "H -1.656 -0.217 -1.642", "H -1.060 1.147 -0.987", "H -0.415 -1.751 -1.999", "H -1.771 -2.150 -2.646"], "saddle 2": ["O 0.626 -1.359 -3.238", "Si -0.116 -0.492 -2.075", "O 1.055 0.543 -1.570", "O -1.458 0.294 -2.595", "O -0.684 -1.371 -0.838", "Si -0.164 -2.041 0.583", "F -0.840 -3.437 1.091", "F 1.068 -2.922 -0.156", "F -1.357 -1.200 1.473", "O 0.507 1.059 2.759", "N -2.503 1.025 0.114", "O 1.040 -1.196 1.441", "O 0.079 2.205 0.282", "O 2.906 -0.383 0.141", "H 0.159 -2.099 -3.654", "H 0.755 1.239 -0.919", "H -1.397 0.896 -3.352", "H 1.246 1.350 3.317", "H -0.280 1.112 3.326", "H -3.352 1.480 0.465", "H -2.310 0.159 0.645", "H -2.606 0.797 -0.885", "H -1.677 1.653 0.217", "H 0.759 -0.423 2.007", "H 2.062 -0.838 0.812", "H 0.313 1.903 1.192", "H 0.274 3.154 0.252", "H 3.488 -1.089 -0.193", "H 2.405 -0.016 -0.643"], "intermediate 2": ["O -1.560 -0.451 1.575", "Si -1.393 1.135 1.184", "O -2.713 1.527 0.289", "O -1.332 2.123 2.481", "O -0.048 1.208 0.301", "Si 1.569 1.546 0.326", "F 2.058 2.956 -0.332", "F 1.730 0.808 -1.230", "F 1.464 2.304 1.858", "O -0.475 -2.247 -0.193", "N 2.380 -2.198 0.014", "O -2.325 0.710 -2.372", "O -0.198 -0.664 -2.194", "O 2.685 0.446 0.896", "H -2.345 -0.746 2.064", "H -2.999 2.454 0.256", "H -0.436 2.402 2.740", "H -1.007 -3.051 -0.298", "H -0.915 -1.702 0.505", "H -2.579 0.997 -1.465", "H 2.772 -2.317 -0.927", "H 1.347 -2.330 -0.023", "H 2.798 -2.893 0.641", "H -1.069 -0.103 -2.283", "H -3.072 0.184 -2.700", "H -0.352 -1.344 -1.442", "H 0.528 -0.059 -1.870", "H 2.585 -1.233 0.361", "H 2.899 0.537 1.837"], "saddle 3": ["O -0.770 -1.248 -2.011", "Si -1.556 0.052 -1.461", "O -2.224 0.884 -2.689", "O -2.733 -0.431 -0.444", "O -0.532 1.037 -0.575", "Si 0.529 2.426 -1.128", "F 0.552 1.725 -2.601", "F -0.705 3.444 -0.841", "F 1.499 3.676 -1.672", "O -0.623 0.690 1.826", "N 2.430 -0.634 0.713", "O 1.573 2.001 0.085", "O 0.472 -2.531 -0.012", "O -1.155 -1.923 2.109", "H -0.282 -1.797 -1.339", "H -1.660 1.204 -3.409", "H -3.259 0.226 0.037", "H -2.101 -2.067 1.941", "H 0.236 0.905 2.225", "H 1.737 -1.360 0.417", "H 2.086 0.320 0.467", "H 2.566 -0.692 1.728", "H 3.328 -0.806 0.249", "H 2.346 2.580 0.176", "H -0.134 -2.469 0.765", "H 0.711 -3.467 -0.100", "H -0.791 -0.277 2.011", "H -0.557 0.876 0.565", "H -0.980 -2.342 2.967"], "intermediate 3": ["O -0.033 -0.119 -2.534", "Si -1.324 0.177 -1.583", "O -2.554 0.917 -2.347", "O -1.986 -1.131 -0.906", "O -0.676 1.118 -0.359", "Si 0.408 2.624 -0.447", "F -0.175 2.839 -1.951", "F 1.324 4.013 -0.555", "F -0.466 3.220 0.783", "O -1.423 0.559 1.914", "N 2.124 -1.132 -0.537", "O 1.697 1.640 -0.135", "O -0.146 -2.567 0.393", "O -0.223 -1.630 2.960", "H -0.163 -0.567 -3.383", "H -2.377 1.732 -2.841", "H -1.373 -1.746 -0.417", "H -0.760 -2.083 3.631", "H -1.304 1.311 2.515", "H 2.988 -1.421 -0.067", "H 1.325 -1.710 -0.191", "H 1.945 -0.121 -0.354", "H 2.227 -1.273 -1.548", "H 2.555 2.091 -0.084", "H -0.182 -2.357 1.358", "H -0.139 -3.534 0.324", "H -0.953 -0.211 2.331", "H -0.985 0.860 0.656", "H 0.646 -1.498 3.373"], "saddle 4": ["O -0.109 1.378 1.368", "Si 0.542 1.626 -0.103", "O -0.700 2.271 -0.940", "O 1.874 2.568 -0.104", "O 1.037 0.190 -0.750", "Si 1.264 -0.316 -2.868", "F 1.354 1.289 -2.953", "F 1.570 -0.588 -4.447", "F 2.581 -1.033 -2.294", "O 1.022 -0.348 3.104", "N -2.746 0.343 1.000", "O -0.162 -1.047 -2.772", "O -1.518 -1.681 -0.536", "O 0.856 -1.881 0.837", "H 0.340 0.804 2.042", "H -0.546 2.610 -1.834", "H 1.799 3.493 0.175", "H 1.506 -2.596 0.756", "H 1.913 -0.135 3.427", "H -1.894 0.844 1.320", "H -2.431 -0.460 0.405", "H -3.335 0.978 0.450", "H -3.280 -0.001 1.805", "H -0.655 -1.200 -1.923", "H -0.765 -1.937 0.047", "H -2.018 -2.496 -0.698", "H 0.500 -0.546 3.898", "H 1.038 -0.626 -0.155", "H 0.960 -1.500 1.742"], "the products' complex": ["O -0.131 1.472 1.468", "Si 0.746 1.853 0.138", "O -0.294 2.156 -1.088", "O 1.541 3.244 0.469", "O 1.796 0.665 -0.245", "Si 0.826 -0.605 -3.294", "F 1.621 0.729 -3.617", "F 0.515 -1.267 -4.706", "F 1.820 -1.604 -2.564", "O 0.737 -0.402 3.229", "N -2.653 0.383 0.825", "O -0.493 -0.288 -2.469", "O -1.254 -1.705 -0.498", "O 1.072 -1.715 0.844", "H 0.228 0.852 2.152", "H -0.532 1.387 -1.645", "H 2.012 3.699 -0.245", "H 1.658 -2.487 0.852", "H 1.531 -0.211 3.753", "H -1.817 0.906 1.166", "H -2.306 -0.468 0.332", "H -3.188 0.968 0.174", "H -3.252 0.116 1.612", "H -0.833 -0.897 -1.713", "H -0.424 -1.830 0.037", "H -1.592 -2.591 -0.702", "H 0.069 -0.693 3.871", "H 1.609 -0.250 0.083", "H 0.988 -1.415 1.780"], "saddle 5": ["O -1.625 2.126 1.369", "Si -0.903 1.809 -0.049", "O -1.583 2.858 -1.095", "O 0.736 1.984 0.029", "O -1.127 0.267 -0.549", "Si -0.783 -0.619 -2.788", "F -0.147 0.837 -2.934", "F -0.536 -1.209 -4.262", "F 0.158 -1.568 -1.921", "O -1.144 0.312 3.346", "N 2.586 -0.079 -0.542", "O -2.379 -0.759 -2.653", "O 1.739 -2.394 0.882", "O -0.885 -1.555 1.266", "H -1.464 1.517 2.132", "H -1.219 2.924 -1.990", "H 1.114 2.805 0.378", "H 0.042 -1.882 1.206", "H -0.358 0.496 3.885", "H 2.614 -0.269 -1.549", "H 1.907 0.689 -0.347", "H 3.522 0.210 -0.235", "H 2.304 -0.944 -0.030", "H -2.763 -0.438 -1.820", "H 1.780 -3.213 0.362", "H 2.248 -2.582 1.687", "H -1.863 0.179 3.985", "H -1.038 -0.475 0.145", "H -0.932 -1.028 2.093"]}, "run_times": ["search by a learned potential (OrbMol-v2) plus a model of solvation (29 atoms): 980 s on 32 vCPUs (AMD EPYC).", "convergence of saddles, with the descents to their ends, by B3LYP-D4 in C-PCM water, in PySCF, 9 runs (29 atoms): 545 to 1,026 s each on 16 vCPUs (AMD EPYC, Intel Xeon).", "relaxation of the lowest candidates by B3LYP-D4 in C-PCM water, in PySCF, 5 runs (29 atoms): 445 to 701 s each on 16 vCPUs (AMD EPYC, Intel Xeon).", "vibrations by B3LYP-D4 in C-PCM water, in PySCF, 10 runs (29 atoms): 645 to 1,079 s each on 32 vCPUs (AMD EPYC, Intel Xeon).", "def2-TZVPD single points in PySCF, in four functionals in SMD water, and in ωB97M-V also in C-PCM and a vacuum, 13 runs (29 atoms): 599 to 899 s each on 8 vCPUs (AMD EPYC, Intel Xeon).", "search by a learned potential (OrbMol-v2) plus a model of solvation, 2 runs (12 to 17 atoms): 83 to 461 s each on 16 vCPUs (Intel Xeon).", "relaxation of the lowest candidates by B3LYP-D4 in C-PCM water, in PySCF, 5 runs (3 to 17 atoms): 16 to 435 s each on 4 vCPUs (AMD EPYC).", "vibrations by B3LYP-D4 in C-PCM water, in PySCF (12 atoms): 113 s on 16 vCPUs (AMD EPYC).", "vibrations by B3LYP-D4 in C-PCM water, in PySCF, 4 runs (3 to 17 atoms): 7 to 412 s each on 4 vCPUs (AMD EPYC).", "search by a learned potential (OrbMol-v2) plus a model of solvation, 3 runs (3 to 9 atoms): 10 to 208 s each on 4 vCPUs (AMD EPYC).", "def2-TZVPD single points in PySCF, in four functionals in SMD water, and in ωB97M-V also in C-PCM and a vacuum, 5 runs (3 to 17 atoms): 18 to 279 s each on 4 vCPUs (AMD EPYC, Intel Xeon)."]}